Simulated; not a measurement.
{"formula": "Na2CdGe2S6", "space_group": "Cc", "property": "relaxed structure and ground state", "method": {"name": "r²SCAN", "program": "VASP 6.6.1", "in_general": "The crystal is relaxed with density functional theory in VASP, a plane-wave PAW code, using r²SCAN, a meta-GGA functional, with spin. DFT starts from a learned potential's guess (PET-MAD or PET-OMat) where that lies near the starting structure, and from the starting structure too where the guess goes far. A few collinear magnetic orders are tried wherever a moment survives, and the relaxation keeps the starting symmetry unless such an order lowers it. All this is at 0 K, for perfectly ordered crystals, without zero-point energy, spin–orbit coupling, a Hubbard U or long-range dispersion forces. VASP gives the energies, forces and stresses, and our own optimiser moves the atoms and the cell, with the stress corrected for the finite cutoff."}, "values": {"volume_Å3_per_atom": 24.33, "density_g_per_cm3": 3.08, "formation_energy_eV_per_atom": -0.819, "cohesive_energy_eV_per_atom": 3.41, "band_gap_eV": 2.77, "least_direct_gap_eV": 2.77, "magnetic_order": "none"}, "structure": {"cell": {"a": 7.328, "b": 12.686, "c": 11.653, "beta": 98.74}, "sites": [["Na", "4a", 0, 0.0086, 0], ["Na", "4a", 0.1092, 0.3004, 0.636], ["Cd", "4a", 0.1704, 0.2504, 0.2899], ["Ge", "4a", 0.043, 0.6387, 0.5122], ["Ge", "4a", 0.3573, 0.0236, 0.7641], ["S", "4a", 0.0968, 0.0556, 0.2751], ["S", "4a", 0.114, 0.4326, 0.8469], ["S", "4a", 0.3055, 0.3417, 0.1271], ["S", "4a", 0.3502, 0.1868, 0.816], ["S", "4a", 0.3719, 0.2809, 0.4851], ["S", "4a", 0.391, -0.0011, 0.5751]], "relaxed_in": "r²SCAN", "starting_structure": "a measured one from the Crystallography Open Database", "before_relaxation": {"space_group": "Cc", "cell": {"a": 7.312, "b": 12.672, "c": 11.528, "beta": 98.87}, "sites": [["Na", "4a", 0, 0.0115, 0], ["Na", "4a", 0.1003, 0.3, 0.6318], ["Cd", "4a", 0.1667, 0.2487, 0.2923], ["Ge", "4a", 0.0409, 0.6372, 0.5148], ["Ge", "4a", 0.3569, 0.0246, 0.7662], ["S", "4a", 0.0958, 0.0547, 0.2756], ["S", "4a", 0.1126, 0.4341, 0.8487], ["S", "4a", 0.3017, 0.3436, 0.1314], ["S", "4a", 0.3496, 0.1869, 0.8219], ["S", "4a", 0.3713, 0.2794, 0.4874], ["S", "4a", 0.3872, 0.0006, 0.5772]]}}, "measured": ["Measured at an unlisted temperature: a = 7.312 Å, b = 12.672 Å, c = 11.528 Å and β = 98.87° (Li et al., Dalton Transactions, 2017; COD 7041835). The relaxed volume is 1.4% larger. In the measured cell, the relaxed fractional coordinates put every atom within 0.08 Å of its measured place."], "notes_on_the_results": {"notes": ["Relaxed Na₂CdGe₂S₆: space group Cc, 22 atoms in the primitive cell, 24.33 Å³ per atom, 3.08 g/cm³", "Neighbours: Na1 has 6 S at 2.83 to 3.25 Å. Na2 has 5 S at 2.81 to 3.01 Å. Cd has 4 S (1 at 2.53, 1 at 2.54 and 2 at 2.55 Å) [CdS₄ tetrahedron, angles 97 to 120°]. Ge1 and Ge2 have 4 S at 2.16 to 2.29 Å [GeS₄ tetrahedron, angles 98 to 115°]. S1 and S3 have 1 Ge at 2.18 Å, 1 Cd at 2.53 to 2.55 Å and 2 Na at 2.85 to 3.23 Å. S2 and S6 have 2 Ge at 2.26 to 2.29 Å (106 to 110° apart) and 2 Na at 2.87 to 3.25 Å. S4 has 1 Ge at 2.16 Å, 1 Cd at 2.54 Å (Ge–S–Cd 102°) and 1 Na at 2.91 Å. S5 has 1 Ge at 2.19 Å, 1 Cd at 2.55 Å and 2 Na at 2.81 and 2.83 Å. The shortest Cd–Ge distance is 3.52 Å, Ge–Ge 3.64 Å, Na–Ge 3.75 Å and Na–Cd 3.97 Å.", "Formation energy: −0.819 eV per atom, from bcc Na (space group Im-3m), hcp Cd (space group P6_3/mmc), Ge (space group Fd-3m) and orthorhombic S₈ (space group Fddd).", "Magnetism: no moments survive from a start with parallel spins.", "Band gap (r²SCAN): 2.77 eV, direct, at Γ."]}, "run_times": {"this_calculation": ["The learned potential PET-MAD, first guess at the structure, which DFT may not use (22 atoms): 12 s on 4 vCPUs (AMD EPYC).", "VASP, r²SCAN single point, 2 runs (22 atoms): 3.9 min (12 k-points, spin-polarised, light settings) and 5.9 min (45 k-points) on 16 vCPUs (AMD EPYC).", "The learned potential PET-OMat, finite-difference Hessian to precondition DFT's relaxation (22 atoms): 19 s on 4 vCPUs (AMD EPYC).", "VASP, r²SCAN relaxation (22 atoms, 12 k-points, 3 steps): 7.6 min on 16 vCPUs (AMD EPYC).", "VASP, r²SCAN single point with band energies (22 atoms, 24 k-points, bands at 58 k-points): 14 min on 16 vCPUs (AMD EPYC).", "Together these used 8.4 vCPU-hours."]}}